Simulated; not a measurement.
{"formula": "PbSmInBr6", "space_group": "P-31c", "property": "relaxed structure and formation energy", "method": {"name": "r²SCAN+rVV10", "program": "Our DFT code, and our DFT code for spin–orbit coupling"}, "notes": ["A learned potential took the relaxation's first steps, and DFT finished it. No distortion of lower symmetry was looked for, except any that an order of spins or orbitals brings, so the crystal may be unstable against one.", "The values with spin–orbit coupling rest on a further run, with no atom moved. All the others leave it out. In our tests on four compounds of Pb, formation energies lay 0.12 eV per atom below measured enthalpies on average without the coupling, and 0.03 below with it.", "The hull is built from a list of measured and predicted phases of these elements, in the same method. Most of those were relaxed by a learned potential and then loosely by DFT, which in a few left the potential's cell as it was.", "Through its 6 Br, Pb shares edges with 3 Sm, and corners with 6 In. Through its 6 Br, Sm shares edges with 3 Pb, and corners with 6 In. Through its 6 Br, In shares corners with 6 Pb and 6 Sm.", "Our list of phases has no other structure of this formula, so none was compared.", "Sm is calculated as trivalent, with its 4f electrons held in the core, so their moment and levels are left out. Its PAW file is pslibrary's, regenerated with an added f projector that was set by agreement with VASP.", "The gap in r²SCAN+rVV10 is usually too narrow, unless a real 4f level lies inside it.", "With spin–orbit coupling a gap in r²SCAN+rVV10 is usually too narrow, so it needn't be nearer the real one than the gap without."], "structure": {"cell": {"a": 7.595, "c": 13.392}, "sites": [["Pb", "2c", "1/3", "2/3", 0.25], ["Sm", "2d", "2/3", "1/3", 0.25], ["In", "2b", 0, 0, 0], ["Br", "12i", 0.0162, 0.3718, 0.6264]], "relaxed_in": "r²SCAN+rVV10", "before_relaxation": {"source": "a calculated one from the Alexandria database", "space_group": "P-31c", "cell": {"a": 7.684, "c": 14.168}, "sites": [["Pb", "2c", "1/3", "2/3", 0.25], ["Sm", "2d", "2/3", "1/3", 0.25], ["In", "2b", 0, 0, 0], ["Br", "12i", 0.0175, 0.3713, 0.6326]]}}, "values": {"formation_energy_eV_per_atom": -1.428, "energy_above_hull_meV_per_atom": 56, "band_gap_eV": 3.24, "gap_is_direct": false, "least_direct_gap_eV": 3.33, "density_g_per_cm3": 4.72, "volume_Å3_per_atom": 37.17, "magnetic_order_without_4f_moments": "none", "formation_energy_with_spin_orbit_eV_per_atom": -1.394, "band_gap_with_spin_orbit_eV": 2.61, "least_direct_gap_with_spin_orbit_eV": 2.61, "dimensions_of_bonding": 3, "is_polar": false, "nearest_neighbours_Å": {"Sm–Br": 2.86, "Pb–Br": 3.02, "In–Br": 3.24}, "neighbours": {"Pb": "6 Br at 3.02 Å [PbBr₆ octahedron, angles 81 to 95°]", "Sm": "6 Br at 2.86 Å [SmBr₆ octahedron, angles 86 to 95°]", "In": "6 Br at 3.24 Å [InBr₆ octahedron, angles 85 to 95°]", "Br": "1 Sm at 2.86 Å, 1 Pb at 3.02 Å and 1 In at 3.24 Å"}, "lowest_mixture_of_other_formulas": [{"formula": "SmIn2Br5", "space_group": "Pnma", "share_of_atoms": 0.444, "formation_energy_eV_per_atom": -1.466, "structure_is_from": "Alexandria"}, {"formula": "PbBr2", "space_group": "Pnma", "share_of_atoms": 0.333, "formation_energy_eV_per_atom": -1.055, "structure_is_from": "the Materials Project"}, {"formula": "SmBr3", "space_group": "Cmcm", "share_of_atoms": 0.222, "formation_energy_eV_per_atom": -2.164, "structure_is_from": "the Materials Project"}], "energy_above_that_mixture_meV_per_atom": 56}, "notes_on_the_results": {"notes": ["The formation energy is relative to fcc Pb, rhombohedral Sm (with weak antiferromagnetic 5d moments in r²SCAN+rVV10; another order or stacking of that metal may lie slightly lower), fcc In and solid Br₂.", "Formation energies here have false steps from one lanthanide to the next. The energy above the hull mostly cancels these steps. These calculations overstate the lanthanides' contraction. In our r²SCAN tests against measured cells, insulators' volumes were typically 2% too large with Pr or Nd and 1 to 2% too small with Dy to Tm, against 0.5% too large with Y, La or Lu. Sm's empty 4f level may really lie below the conduction band, and narrow the gap.", "No moments survive from a start with parallel spins.", "The band gap is indirect, from Γ to M. The least direct gap lies at Γ.", "The earlier builds can't add it with PAW files that hold 4f electrons in the core. The two runs' gaps are 2.61 eV with the coupling and 3.24 eV without it, and the gap that is given adds that change to the ground state's own."], "on_the_method": {"known_error": "On compounds with a large volume per atom in our tests, it missed measured formation enthalpies by 0.06 eV per atom and volumes by 1.7% on average. Its competing phases and elements may have used any of our builds. Put on one zero, their energies agreed within 0.13 meV per atom in nine of ten, but about one magnetic run in fifty ended in another state."}}, "run_times": {"relaxation_and_ground_state": ["The learned potential PET-OMat, first guess at the structure, which DFT may not use (18 atoms): 9 s on 4 vCPUs (Intel Xeon).", "Our DFT code, r²SCAN+rVV10 single point (18 atoms, 18 k-points, spin-polarised): 41 s on 4 vCPUs (Intel Xeon).", "Our DFT code, r²SCAN+rVV10 relaxation, 2 runs (18 atoms): 12 s (18 k-points, 7 steps) and 12 s (75 k-points, 2 steps) on 16 vCPUs (Intel Xeon).", "Our DFT code, r²SCAN+rVV10 single point with band energies, 3 runs (18 atoms, 18 k-points): from 11 s (bands at 19 k-points) to 13 s (bands at 30 k-points) on 16 vCPUs (Intel Xeon), summing to 36 s.", "Our DFT code, r²SCAN+rVV10 single point with band energies (18 atoms, 12 k-points, bands at 9 k-points): 13 s on 16 vCPUs (Intel Xeon).", "Our DFT code, r²SCAN+rVV10+SOC single point with band energies (18 atoms, 12 k-points, bands at 9 k-points, with a search for the band edges over many further k-points): 1.9 min on 16 vCPUs (Intel Xeon).", "Together these used 52 vCPU-minutes."]}}